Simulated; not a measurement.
{"material": "Co₂Si on GaN(0001)", "family": "contacts to nitride semiconductors", "design": {"semiconductor": "GaN", "face": "(0001)", "contact": "Co2Si"}, "name": "Co₂Si on GaN(0001)", "semiconductor": "GaN", "semiconductor_face": "(0001)", "contact": "Co2Si", "contact_structure": "Co₂Si type", "contact_space_group": "Pnma", "spin": "parallel moments", "terminating_element": null, "segregated_element": null, "method": "Periodic cells of alternating semiconductor and contact, each with two interfaces and its own orientation of the contact, which takes the strain. The learned potential PET-MAD chose each cell's endings and arrangement. Our DFT code then relaxed all but the semiconductor's middle in r²SCAN (PAW, 480 eV). A barrier joins r²SCAN's Fermi level to the bulk's HSE06 band edges through the electrostatic potential in that middle, with spin–orbit coupling in the valence edge. It is the named face's, and the interface energy is the mean of that face's and the opposite one's. The interface energy is against the bulk semiconductor and the strained contact, whose strain energy is the learned potential's, at the chemical potentials given, which are in the middle of any range that is left free, and against the pure element for any added atoms. That with no reservoir has each cell at the potentials that favour it least, of those that the two crystals allow. A relaxation has settled once its forces are under 0.12 eV/Å and the next step promises under 0.03 eV, or once they are under 0.35 eV/Å and two steps have gained under 0.03 eV.", "check_against_measurements": {"summary": "This method failed its comparison with measurements on such contacts. Against published electron barriers of 13 contacts on GaN and AlN, it was 1.16 eV off (root mean square), though studies of n-type and p-type layers differ by more than that among themselves. Within one study, the difference between two contacts was 1.00 eV off, which is worse than the 0.42 eV of predicting none. AlGaN₂, BN, most compounds and interface energies are unchecked. That comparison came before the search was made to favour stoichiometric faces, and a rerun of most of its cases was still worse than predicting none. The calculated gaps of GaN and AlN are 3.15 and 5.61 eV, against a measured 3.43 (Liu et al., MRS Proceedings) and 6.02 (Physical Review B 82, 075208, 2010). So these values are this method's, and aren't known to be a real contact's.", "properties": {}}, "notes": ["with one cell, the barrier is that of the arrangement found, and another search could give a different one", "on this polar face the barrier is rough, as the potential's slope in the semiconductor's middle is followed in a straight line to the face", "every interface is clean and at 0 K; the search lets the outer 3 to 4 Å of each crystal mix, which for a reactive metal can take up most or all of the contact, as that may be only 11 Å thick", "the search is short and can miss the lowest arrangement, and the barriers have no image lowering or band bending", "the k-mesh is shifted to leave out the zone's centre, so states at a band's very edge aren't sampled; a negative barrier means that the Fermi level lies in the band, and its size is rough", "VASP supplied the band edges' small steps from the k-mesh to the true extrema, and the spin–orbit shift", "in choosing the cells, any more or less N than a stoichiometric face has was priced at whichever end of the semiconductor's range of chemical potentials favours it least", "the learned potential has no spin; in r²SCAN the moments were set parallel and no other order was tried, though the real crystal may be antiferromagnetic or nonmagnetic", "the search could add or remove outer atoms, so the element that meets the contact needn't be the one that usually ends this face"], "caution": "Some of these results are doubtful; see the notes after them.", "electron_barrier_eV": 0.55, "hole_barrier_eV": 2.6, "hse06_band_gap_eV": 3.15, "interface_energy_J_per_m2": 2.22, "interface_energy_with_no_reservoir_J_per_m2": 2.53, "values_are": "means over the cells", "cells_without_a_result": 0, "barrier_standard_error_eV": 0.27, "barrier_standard_error_is": "from the 0.27 eV by which such a contact's cells usually scatter", "chemical_potentials_against_the_elements_eV": {"Ga": -0.65, "N": -0.65, "Co": -0.25, "Si": -0.5}, "cells": [{"contact_face": "(001)", "contact_strains_percent": [4.5, -6.3], "area_angstrom2": 70.4, "formula": "Co69Ga72N72Si40", "electron_barrier_eV": 0.55, "hole_barrier_eV": 2.6, "interface_energy_J_per_m2": 2.22, "rough_electron_barrier_at_the_opposite_face_eV": 1.42, "k_mesh": [4, 2, 1], "largest_force_eV_per_angstrom": 0.321, "relaxation_settled": false, "thickest_mixed_layer_angstrom": 0.0, "contact_atoms": 109, "contact_atoms_over_3.6_angstrom_from_the_semiconductors": 84, "structure_from_the_learned_potential": {"lattice_angstrom": [[-6.377, 0.0, 0.0], [3.188, -11.045, 0.0], [0.511, 3.542, 40.4]], "species": ["Co", "Co", "Co", "Co", "Co", "Co", "Co", "Co", "Si", "Si", "Si", "Si", "Co", "Co", "Co", "Co", "Co", "Si", "Co", "Si", "Si", "Si", "N", "N", "N", "N", "N", "N", "N", "N", "Ga", "Ga", "Ga", "Ga", "Ga", "Ga", "Ga", "Ga", "N", "N", "N", "N", "N", "N", "N", "N", "Ga", "Ga", "Ga", "Ga", "Ga", "Ga", "Ga", "Ga", "N", "N", "N", "N", "N", "N", "N", "N", "Ga", "Ga", "Ga", "Ga", "Ga", "Ga", "Ga", "Ga", "N", "N", "N", "N", "N", "N", "N", "N", "Ga", "Ga", "Ga", "Ga", "Ga", "Ga", "Ga", "Ga", "N", "N", "N", "N", "N", "N", "N", "N", "Ga", "Ga", "Ga", "Ga", "Ga", "Ga", "Ga", "Ga", "N", "N", "N", "N", "N", "N", "N", "N", "Ga", "Ga", "Ga", "Ga", "Ga", "Ga", "Ga", "Ga", "N", "N", "N", "N", "N", "N", "N", "N", "Ga", "Ga", "Ga", "Ga", "Ga", "Ga", "Ga", "Ga", "N", "N", "N", "N", "N", "N", "N", "Ga", "Ga", "Ga", "Ga", "Ga", "Ga", "Ga", "N", "Ga", "N", "N", "N", "N", "N", "N", "N", "Ga", "Ga", "Ga", "Ga", "Ga", "Ga", "Ga", "Ga", "N", "Si", "Si", "Si", "Si", "Co", "Co", "Co", "Co", "Co", "Co", "Co", "Si", "Si", "Si", "Si", "Co", "Co", "Co", "Co", "Co", "Co", "Co", "Co", "Si", "Si", "Si", "Si", "Co", "Co", "Co", "Co", "Co", "Co", "Co", "Co", "Si", "Si", "Si", "Si", "Co", "Co", "Co", "Co", "Co", "Co", "Co", "Co", "Si", "Si", "Si", "Si", "Co", "Co", "Co", "Co", "Co", "Co", "Co", "Co", "Si", "Si", "Si", "Si", "Co", "Co", "Co", "Co", "Co", "Co", "Co", "Co", "Si", "Si", "Si", "Si", "Co", "Co", "Co", "Co", "Co", "Co", "Co", "Co", "Si", "Si", "Si", "Si"], "cartesian_positions_angstrom": [[-2.736, -9.631, -14.936], [1.265, -6.815, -14.908], [-3.484, -1.311, -14.869], [-1.017, -4.052, -14.824], [-5.343, -2.698, -14.606], [-1.524, 0.042, -14.525], [-2.901, -5.531, -14.433], [-0.846, -8.102, -14.417], [-5.698, -0.704, -13.809], [-3.098, -3.365, -13.755], [-0.718, -6.01, -13.706], [1.176, -8.951, -13.601], [-0.756, -10.326, -13.609], [-3.32, -7.785, -13.496], [1.218, -4.788, -13.548], [-1.346, -2.091, -12.899], [2.913, -10.356, -12.5], [0.805, -2.949, -12.438], [0.868, -7.023, -12.333], [-3.598, -5.882, -12.363], [-1.727, -8.711, -12.371], [-2.519, -0.238, -12.352], [-4.874, -2.722, -10.831], [-1.547, -2.725, -10.838], [-3.165, -5.524, -10.704], [-1.577, -8.337, -10.658], [-3.071, -0.049, -10.664], [1.519, -8.188, -10.643], [-3.182, -10.954, -10.652], [0.038, -5.642, -10.677], [-3.168, -3.612, -10.221], [-4.784, -0.862, -10.132], [-1.547, -6.465, -10.066], [-0.079, -3.795, -10.09], [-3.275, -9.144, -10.02], [0.05, -9.214, -10.011], [-1.465, -0.98, -9.984], [1.584, -6.428, -9.895], [-3.189, -3.667, -8.217], [-4.77, -0.921, -8.162], [-0.011, -3.697, -8.144], [-1.599, -6.447, -8.109], [-3.202, -9.187, -8.073], [-0.002, -9.215, -8.072], [-1.569, -0.932, -8.063], [1.609, -6.429, -7.994], [-4.782, -2.763, -7.517], [-3.163, -11.04, -7.459], [-3.184, -0.017, -7.46], [-3.168, -5.489, -7.46], [-1.602, -2.776, -7.473], [-0.013, -5.519, -7.439], [-1.6, -8.281, -7.445], [1.588, -8.288, -7.41], [-1.594, -8.281, -5.502], [-3.18, -5.507, -5.513], [-4.782, -2.764, -5.552], [1.592, -8.287, -5.479], [-0.004, -5.518, -5.5], [-1.597, -2.769, -5.525], [0.0, -11.052, -5.513], [0.011, -0.002, -5.512], [-3.184, -9.207, -4.86], [1.599, -6.435, -4.867], [0.003, -3.676, -4.87], [-0.004, -9.21, -4.86], [-1.595, -6.439, -4.86], [-3.191, -3.675, -4.866], [-4.778, -0.929, -4.87], [-1.589, -0.923, -4.873], [-3.188, -9.204, -2.917], [1.594, -6.443, -2.917], [0.0, -3.682, -2.917], [0.0, -9.204, -2.917], [-1.594, -6.443, -2.917], [-3.188, -3.682, -2.917], [-4.783, -0.92, -2.917], [-1.594, -0.92, -2.917], [-1.594, -8.284, -2.277], [-3.188, -5.522, -2.277], [-4.783, -2.761, -2.277], [1.594, -8.284, -2.277], [0.0, -5.522, -2.277], [-1.594, -2.761, -2.277], [0.0, -11.045, -2.277], [0.0, 0.0, -2.277], [-1.594, -8.284, -0.32], [-3.188, -5.522, -0.32], [-4.783, -2.761, -0.32], [1.594, -8.284, -0.32], [0.0, -5.522, -0.32], [-1.594, -2.761, -0.32], [0.0, -11.045, -0.32], [0.0, 0.0, -0.32], [-3.188, -9.204, 0.32], [1.594, -6.443, 0.32], [0.0, -3.682, 0.32], [0.0, -9.204, 0.32], [-1.594, -6.443, 0.32], [-3.188, -3.682, 0.32], [-4.783, -0.92, 0.32], [-1.594, -0.92, 0.32], [-3.188, -9.204, 2.277], [1.594, -6.443, 2.277], [0.0, -3.682, 2.277], [0.0, -9.204, 2.277], [-1.594, -6.443, 2.277], [-3.188, -3.682, 2.277], [-4.783, -0.92, 2.277], [-1.594, -0.92, 2.277], [-1.594, -8.284, 2.917], [-3.188, -5.522, 2.917], [-4.783, -2.761, 2.917], [1.594, -8.284, 2.917], [0.0, -5.522, 2.917], [-1.594, -2.761, 2.917], [0.0, -11.045, 2.917], [0.0, 0.0, 2.917], [-1.608, -8.285, 4.879], [-3.193, -5.523, 4.878], [-4.781, -2.768, 4.882], [1.598, -8.282, 4.882], [-0.004, -5.528, 4.882], [-1.593, -2.769, 4.878], [-0.002, -11.044, 4.919], [0.002, 0.007, 4.884], [-3.194, -9.198, 5.533], [1.594, -6.44, 5.515], [0.001, -3.691, 5.506], [-0.006, -9.164, 5.47], [-1.603, -6.443, 5.507], [-3.185, -3.692, 5.511], [-4.806, -0.94, 5.476], [-1.57, -0.938, 5.465], [-1.603, -6.466, 7.46], [-3.177, -3.692, 7.469], [-1.579, -0.916, 7.466], [-0.016, -9.188, 7.47], [1.582, -6.452, 7.475], [0.002, -3.662, 7.466], [-3.205, -9.21, 7.502], [0.004, -11.036, 7.722], [-0.023, -5.519, 8.067], [-3.187, -5.541, 8.113], [1.575, -8.28, 8.142], [-1.612, -8.283, 8.15], [-1.6, -2.761, 8.115], [-4.761, -2.803, 8.11], [-4.796, -0.93, 7.51], [3.171, -11.03, 8.145], [-0.045, -5.481, 10.008], [-3.196, -5.559, 10.055], [-1.582, -2.712, 10.033], [-1.616, -8.307, 10.084], [1.534, -8.303, 10.091], [-4.717, -2.77, 10.088], [3.214, -11.061, 10.112], [-4.775, -0.96, 10.608], [1.516, -6.433, 10.681], [0.023, -3.68, 10.676], [-1.599, -6.425, 10.781], [-3.243, -9.195, 10.796], [-3.115, -3.722, 10.844], [-0.035, -8.94, 11.078], [-1.389, -1.034, 11.034], [-3.203, -0.045, 11.074], [0.388, -10.875, 12.819], [-0.778, -2.874, 12.885], [-2.111, -8.257, 12.961], [-4.486, -5.528, 12.942], [-0.183, -6.774, 12.976], [2.395, -9.538, 13.078], [-2.706, -4.076, 13.147], [-1.159, -0.887, 13.738], [-0.246, -9.081, 13.791], [-5.28, -3.663, 13.859], [-2.723, -6.398, 13.974], [-2.454, -10.708, 14.204], [1.583, -7.825, 14.236], [-3.427, -2.349, 14.239], [-0.909, -5.092, 14.269], [-3.562, -0.274, 14.898], [1.193, -5.814, 15.067], [-2.736, -8.6, 15.094], [-1.235, -3.037, 15.062], [-5.525, -1.674, 15.352], [1.646, -9.976, 15.398], [-0.754, -7.202, 15.435], [-3.188, -4.449, 15.502], [-1.258, -0.972, 16.183], [-0.453, -9.266, 16.19], [1.102, -3.722, 16.225], [-2.865, -6.512, 16.279], [-2.385, -10.545, 16.516], [1.561, -7.779, 16.532], [-3.218, -2.23, 16.512], [-0.826, -5.003, 16.548], [-0.538, -2.712, 17.415], [-2.933, 0.035, 17.391], [-4.547, -5.487, 17.441], [-2.093, -8.258, 17.434], [-4.878, -1.25, 17.679], [2.324, -9.534, 17.667], [-2.476, -3.983, 17.708], [-0.096, -6.771, 17.69], [-0.584, -0.537, 18.496], [0.229, -8.832, 18.505], [-4.575, -3.296, 18.506], [-2.178, -6.056, 18.519], [-1.77, -10.205, 18.913], [-4.156, -7.447, 18.913], [-2.573, -1.915, 18.914], [-0.184, -4.675, 18.927], [-0.475, -2.62, 19.737], [0.319, -10.906, 19.723], [-4.47, -5.392, 19.75], [-2.066, -8.145, 19.744], [-4.913, -1.348, 20.002], [2.252, -9.632, 19.998], [-2.539, -4.106, 20.016], [-0.131, -6.866, 20.004], [-1.212, -0.866, 20.896], [-0.405, -9.155, 20.907], [-5.188, -3.634, 20.91], [-2.808, -6.389, 20.914], [-2.452, -10.637, 21.161], [1.53, -7.872, 21.165], [-3.253, -2.344, 21.181], [-0.867, -5.116, 21.179], [-1.16, -3.052, 21.984], [-3.553, -0.285, 22.005], [1.227, -5.824, 22.016], [-2.765, -8.583, 21.972], [-5.535, -1.684, 22.387], [1.631, -9.956, 22.397], [-3.157, -4.43, 22.418], [-0.778, -7.21, 22.387], [-1.215, -0.958, 23.217], [-0.452, -9.272, 23.246], [1.137, -3.733, 23.235], [-2.888, -6.484, 23.229], [-2.451, -10.524, 23.475], [1.599, -7.803, 23.499], [-3.15, -2.246, 23.499], [-0.809, -4.991, 23.497], [-0.528, -2.697, 24.38], [-2.831, 0.025, 24.404], [-4.563, -5.495, 24.437], [-2.149, -8.264, 24.345], [-4.844, -1.246, 24.576], [2.321, -9.521, 24.8], [-2.467, -4.005, 24.666], [-0.111, -6.781, 24.558]]}, "structure_relaxed_in_r2scan": {"lattice_angstrom": [[-6.377, 0.0, 0.0], [3.188, -11.045, 0.0], [0.498, 3.528, 40.473]], "species": ["Co", "Co", "Co", "Co", "Co", "Co", "Co", "Co", "Si", "Si", "Si", "Si", "Co", "Co", "Co", "Co", "Co", "Si", "Co", "Si", "Si", "Si", "N", "N", "N", "N", "N", "N", "N", "N", "Ga", "Ga", "Ga", "Ga", "Ga", "Ga", "Ga", "Ga", "N", "N", "N", "N", "N", "N", "N", "N", "Ga", "Ga", "Ga", "Ga", "Ga", "Ga", "Ga", "Ga", "N", "N", "N", "N", "N", "N", "N", "N", "Ga", "Ga", "Ga", "Ga", "Ga", "Ga", "Ga", "Ga", "N", "N", "N", "N", "N", "N", "N", "N", "Ga", "Ga", "Ga", "Ga", "Ga", "Ga", "Ga", "Ga", "N", "N", "N", "N", "N", "N", "N", "N", "Ga", "Ga", "Ga", "Ga", "Ga", "Ga", "Ga", "Ga", "N", "N", "N", "N", "N", "N", "N", "N", "Ga", "Ga", "Ga", "Ga", "Ga", "Ga", "Ga", "Ga", "N", "N", "N", "N", "N", "N", "N", "N", "Ga", "Ga", "Ga", "Ga", "Ga", "Ga", "Ga", "Ga", "N", "N", "N", "N", "N", "N", "N", "Ga", "Ga", "Ga", "Ga", "Ga", "Ga", "Ga", "N", "Ga", "N", "N", "N", "N", "N", "N", "N", "Ga", "Ga", "Ga", "Ga", "Ga", "Ga", "Ga", "Ga", "N", "Si", "Si", "Si", "Si", "Co", "Co", "Co", "Co", "Co", "Co", "Co", "Si", "Si", "Si", "Si", "Co", "Co", "Co", "Co", "Co", "Co", "Co", "Co", "Si", "Si", "Si", "Si", "Co", "Co", "Co", "Co", "Co", "Co", "Co", "Co", "Si", "Si", "Si", "Si", "Co", "Co", "Co", "Co", "Co", "Co", "Co", "Co", "Si", "Si", "Si", "Si", "Co", "Co", "Co", "Co", "Co", "Co", "Co", "Co", "Si", "Si", "Si", "Si", "Co", "Co", "Co", "Co", "Co", "Co", "Co", "Co", "Si", "Si", "Si", "Si", "Co", "Co", "Co", "Co", "Co", "Co", "Co", "Co", "Si", "Si", "Si", "Si"], "cartesian_positions_angstrom": [[-2.731, -9.608, -14.957], [1.276, -6.8, -14.917], [-3.441, -1.325, -14.691], [-1.009, -4.046, -14.831], [-5.401, -2.67, -14.649], [-1.497, 0.046, -14.535], [-2.856, -5.544, -14.451], [-0.848, -8.068, -14.437], [-5.696, -0.674, -13.808], [-3.085, -3.398, -13.754], [-0.659, -5.977, -13.731], [1.146, -8.961, -13.556], [-0.806, -10.255, -13.567], [-3.372, -7.802, -13.512], [1.286, -4.761, -13.546], [-1.332, -2.127, -12.899], [2.903, -10.297, -12.479], [0.836, -2.95, -12.458], [0.854, -6.996, -12.314], [-3.576, -5.913, -12.374], [-1.77, -8.652, -12.371], [-2.575, -0.288, -12.425], [-4.874, -2.731, -10.813], [-1.552, -2.736, -10.783], [-3.158, -5.535, -10.684], [-1.587, -8.329, -10.631], [-3.075, -0.073, -10.681], [1.509, -8.198, -10.598], [-3.187, -10.957, -10.617], [0.039, -5.633, -10.641], [-3.17, -3.621, -10.226], [-4.789, -0.862, -10.149], [-1.543, -6.465, -10.058], [-0.079, -3.792, -10.101], [-3.28, -9.143, -10.023], [0.037, -9.239, -10.037], [-1.477, -0.978, -10.003], [1.592, -6.428, -9.906], [-3.192, -3.674, -8.195], [-4.771, -0.925, -8.149], [-0.007, -3.698, -8.124], [-1.598, -6.451, -8.082], [-3.204, -9.189, -8.055], [-0.008, -9.225, -8.067], [-1.573, -0.933, -8.052], [1.611, -6.432, -7.98], [-4.782, -2.766, -7.525], [-3.165, -11.044, -7.477], [-3.185, -0.023, -7.471], [-3.169, -5.494, -7.463], [-1.601, -2.778, -7.489], [-0.008, -5.521, -7.451], [-1.6, -8.288, -7.454], [1.582, -8.292, -7.429], [-1.594, -8.282, -5.491], [-3.18, -5.509, -5.497], [-4.782, -2.764, -5.537], [1.59, -8.288, -5.474], [-0.004, -5.519, -5.491], [-1.597, -2.768, -5.516], [0.0, -11.052, -5.502], [0.01, -0.002, -5.505], [-3.187, -9.208, -4.875], [1.598, -6.437, -4.882], [0.002, -3.678, -4.885], [-0.004, -9.211, -4.874], [-1.594, -6.44, -4.873], [-3.191, -3.675, -4.879], [-4.78, -0.928, -4.883], [-1.589, -0.924, -4.889], [-3.188, -9.204, -2.917], [1.594, -6.443, -2.917], [0.0, -3.682, -2.917], [0.0, -9.204, -2.917], [-1.594, -6.443, -2.917], [-3.188, -3.682, -2.917], [-4.783, -0.92, -2.917], [-1.594, -0.92, -2.917], [-1.594, -8.284, -2.277], [-3.188, -5.522, -2.277], [-4.783, -2.761, -2.277], [1.594, -8.284, -2.277], [0.0, -5.522, -2.277], [-1.594, -2.761, -2.277], [0.0, -11.045, -2.277], [0.0, 0.0, -2.277], [-1.594, -8.284, -0.32], [-3.188, -5.522, -0.32], [-4.783, -2.761, -0.32], [1.594, -8.284, -0.32], [0.0, -5.522, -0.32], [-1.594, -2.761, -0.32], [0.0, -11.045, -0.32], [0.0, 0.0, -0.32], [-3.188, -9.204, 0.32], [1.594, -6.443, 0.32], [0.0, -3.682, 0.32], [0.0, -9.204, 0.32], [-1.594, -6.443, 0.32], [-3.188, -3.682, 0.32], [-4.783, -0.92, 0.32], [-1.594, -0.92, 0.32], [-3.188, -9.204, 2.277], [1.594, -6.443, 2.277], [0.0, -3.682, 2.277], [0.0, -9.204, 2.277], [-1.594, -6.443, 2.277], [-3.188, -3.682, 2.277], [-4.783, -0.92, 2.277], [-1.594, -0.92, 2.277], [-1.594, -8.284, 2.917], [-3.188, -5.522, 2.917], [-4.783, -2.761, 2.917], [1.594, -8.284, 2.917], [0.0, -5.522, 2.917], [-1.594, -2.761, 2.917], [0.0, -11.045, 2.917], [0.0, 0.0, 2.917], [-1.606, -8.284, 4.863], [-3.19, -5.521, 4.859], [-4.779, -2.76, 4.863], [1.597, -8.28, 4.864], [-0.001, -5.523, 4.862], [-1.591, -2.761, 4.86], [-0.002, -11.04, 4.886], [0.005, 0.008, 4.869], [-3.194, -9.194, 5.539], [1.596, -6.437, 5.521], [0.003, -3.685, 5.509], [-0.004, -9.167, 5.484], [-1.599, -6.441, 5.514], [-3.184, -3.689, 5.512], [-4.799, -0.934, 5.49], [-1.573, -0.93, 5.474], [-1.595, -6.462, 7.439], [-3.172, -3.688, 7.441], [-1.578, -0.91, 7.442], [-0.011, -9.188, 7.454], [1.589, -6.444, 7.451], [0.008, -3.658, 7.436], [-3.208, -9.203, 7.48], [0.011, -11.031, 7.773], [-0.017, -5.511, 8.084], [-3.177, -5.537, 8.126], [1.577, -8.266, 8.164], [-1.61, -8.28, 8.168], [-1.592, -2.759, 8.125], [-4.756, -2.807, 8.124], [-4.79, -0.925, 7.484], [3.172, -11.023, 8.155], [-0.024, -5.464, 9.985], [-3.172, -5.544, 10.032], [-1.576, -2.698, 10.008], [-1.607, -8.318, 10.069], [1.535, -8.275, 10.082], [-4.706, -2.77, 10.058], [3.22, -11.06, 10.085], [-4.765, -0.956, 10.582], [1.54, -6.406, 10.705], [0.036, -3.672, 10.714], [-1.587, -6.421, 10.801], [-3.244, -9.194, 10.825], [-3.09, -3.706, 10.861], [-0.026, -8.931, 11.112], [-1.365, -1.038, 11.054], [-3.19, -0.046, 11.021], [0.41, -10.875, 12.791], [-0.796, -2.944, 12.848], [-2.13, -8.258, 12.971], [-4.48, -5.538, 12.923], [-0.33, -6.713, 12.921], [2.398, -9.519, 13.078], [-2.707, -4.122, 13.133], [-1.14, -0.923, 13.668], [-0.23, -9.066, 13.711], [-5.249, -3.652, 13.831], [-2.774, -6.437, 14.007], [-2.471, -10.714, 14.186], [1.542, -7.816, 14.228], [-3.385, -2.362, 14.219], [-0.971, -5.103, 14.318], [-3.568, -0.276, 14.879], [1.18, -5.804, 15.066], [-2.715, -8.622, 15.126], [-1.215, -3.03, 15.049], [-5.535, -1.687, 15.342], [1.631, -9.967, 15.354], [-0.745, -7.209, 15.422], [-3.193, -4.443, 15.497], [-1.278, -0.961, 16.134], [-0.482, -9.279, 16.151], [1.094, -3.717, 16.218], [-2.86, -6.499, 16.299], [-2.385, -10.58, 16.528], [1.6, -7.801, 16.542], [-3.205, -2.241, 16.526], [-0.802, -5.018, 16.583], [-0.55, -2.69, 17.401], [-2.933, 0.045, 17.361], [-4.57, -5.486, 17.434], [-2.116, -8.268, 17.437], [-4.857, -1.263, 17.703], [2.321, -9.562, 17.676], [-2.465, -3.991, 17.72], [-0.088, -6.793, 17.701], [-0.592, -0.55, 18.535], [0.218, -8.839, 18.532], [-4.582, -3.308, 18.544], [-2.189, -6.064, 18.554], [-1.778, -10.218, 18.914], [-4.168, -7.455, 18.92], [-2.582, -1.922, 18.916], [-0.195, -4.68, 18.939], [-0.466, -2.632, 19.759], [0.324, -10.918, 19.734], [-4.462, -5.404, 19.768], [-2.06, -8.16, 19.764], [-4.928, -1.34, 20.042], [2.234, -9.625, 20.037], [-2.551, -4.098, 20.053], [-0.15, -6.857, 20.045], [-1.203, -0.881, 20.918], [-0.392, -9.169, 20.925], [-5.172, -3.65, 20.936], [-2.798, -6.405, 20.936], [-2.47, -10.63, 21.202], [1.513, -7.866, 21.215], [-3.266, -2.342, 21.226], [-0.886, -5.114, 21.24], [-1.155, -3.05, 22.048], [-3.557, -0.288, 22.058], [1.231, -5.825, 22.092], [-2.767, -8.58, 22.031], [-5.532, -1.678, 22.41], [1.626, -9.954, 22.418], [-3.151, -4.432, 22.447], [-0.775, -7.21, 22.419], [-1.237, -0.942, 23.269], [-0.465, -9.27, 23.293], [1.132, -3.726, 23.278], [-2.927, -6.487, 23.273], [-2.453, -10.528, 23.535], [1.575, -7.83, 23.576], [-3.139, -2.244, 23.569], [-0.793, -5.007, 23.579], [-0.521, -2.685, 24.421], [-2.856, 0.056, 24.47], [-4.599, -5.482, 24.525], [-2.131, -8.238, 24.379], [-4.838, -1.251, 24.632], [2.344, -9.527, 24.88], [-2.464, -4.004, 24.72], [-0.126, -6.82, 24.654]]}}], "notes_on_the_results": {"notes": ["the relaxation of cell 1 stopped before it had settled, so those values aren't a fully relaxed interface's", "the search could add or remove atoms at the chemical potentials given, as if from a reservoir, and the interface energy includes what that gained; had the two crystals been their only source, with pure elements left over, the same cells would give 2.53 J/m², or less if those elements reacted in turn"]}, "run_times": ["structure search with the learned potential PET-MAD (253 atoms): 1,461 s on 16 vCPUs (AMD EPYC).", "r²SCAN relaxation in our DFT code (253 atoms): 10,165 s on 16 vCPUs (AMD EPYC).", "r²SCAN single point in our DFT code (253 atoms): 4,529 s on 60 vCPUs (Intel Xeon)."]}